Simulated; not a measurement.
{"formula": "Cs3Sb2(NO3)3F6", "space_group": "C2/c", "property": "orbital make-up of the electronic states", "method": {"name": "r²SCAN, with Löwdin's projections of the states", "program": "our DFT code", "known_error": "In our tests on 61 crystals, our DFT code and VASP agreed within 0.05 eV on a centre and 1 point on a share nine times in ten, but another choice of orbitals often changes a share by 10 to 60% of itself, and typically moves a centre by 0.1 eV, or by 0.3 for an early metal's d and 0.7 for a metal's p."}, "notes": ["Our DFT code projects the states on free atoms' orbitals, made orthogonal by Löwdin's method, and our own script averages over energy, so counts and shares are approximate.", "A shell's centre is the mean energy of the middle 80% of its filled states, over all its element's atoms, and its marks are the means around their 10% and 90% points. Its count includes its share of the bonds, so a formally empty shell has one too.", "What a shell has below the lowest energy that is counted, as in the 2s bands of N, O and F, is left out, so its count can be short.", "Energies are from the valence-band top, and states are counted down to −12 eV, or −17 for Cs 5p and Sb 5s. A shell may have gaps between its marks, so its centre is a mean and needn't be a level. Weight in a distant band can pull a mark far out, and the centre too.", "The shares of the highest filled and the lowest empty state are means over any states that are degenerate with them. Those within 0.3 eV can differ, since a flatter band nearby can outweigh that state.", "The rest of the states lies in shells that aren't named, such as most elements' outer s, or in no orbital, as between the atoms. Most metals' empty p shells aren't projected on, so their neighbours' counts and shares take in part of that weight.", "The empty d shell of Cs isn't projected on, so the other atoms' shares take in part of that weight.", "These states are calculated without spin–orbit coupling, which would split Cs 5p and Sb 5p.", "The remaining notes are on the crystal's structure and ground state.", "The gap in r²SCAN is typically 20 to 30% too narrow, by our tests."], "structure": {"cell": {"a": 22.103, "b": 7.617, "c": 9.897, "beta": 90.56}, "sites": [["Cs", "4a", 0, 0, 0], ["Cs", "8f", 0.1868, 0.1312, 0.3442], ["Sb", "8f", 0.1145, 0.3529, 0.7201], ["N", "4e", 0, 0.3868, 0.25], ["N", "8f", 0.1872, 0.3676, 0.9941], ["O", "4e", 0, 0.5556, 0.25], ["O", "8f", 0.0439, 0.3082, 0.2016], ["O", "8f", 0.1525, 0.2444, 0.9575], ["O", "8f", 0.1928, 0.4031, 0.1173], ["O", "8f", 0.2149, 0.4545, 0.9079], ["F", "8f", 0.073, 0.1281, 0.7496], ["F", "8f", 0.0892, 0.3351, 0.5296], ["F", "8f", 0.1833, 0.2078, 0.6625]], "relaxed_in": "r²SCAN", "starting_structure": "a measured one from the Crystallography Open Database"}, "values": {"filled_shells": {"Cs 5p": {"electrons_per_atom": 6.0, "centre_eV": -5.94, "lower_mark_eV": -6.3, "upper_mark_eV": -5.1}, "Sb 5s": {"electrons_per_atom": 1.6, "centre_eV": -5.28, "lower_mark_eV": -8.7, "upper_mark_eV": -0.3}, "Sb 5p": {"electrons_per_atom": 1.2, "centre_eV": -3.79, "lower_mark_eV": -6.9, "upper_mark_eV": -0.5}, "N 2p": {"electrons_per_atom": 1.8, "centre_eV": -7.72, "lower_mark_eV": -8.3, "upper_mark_eV": -7.0}, "O 2p": {"electrons_per_atom": 4.5, "centre_eV": -3.09, "lower_mark_eV": -8.2, "upper_mark_eV": -0.3}, "F 2p": {"electrons_per_atom": 5.6, "centre_eV": -3.47, "lower_mark_eV": -5.5, "upper_mark_eV": -2.5}}, "shares_within_0.3_eV_of_the_valence_band_top_percent": {"O 2p": 89, "Sb 5s": 5, "F 2p": 3, "Sb 5p": 2, "the rest": 1}, "shares_within_0.3_eV_of_the_conduction_band_bottom_percent": {"O 2p": 48, "N 2p": 35, "Sb 5p": 9, "F 2p": 2, "the rest": 6}, "shares_of_the_highest_filled_state_percent": {"O 2p": 49, "Sb 5s": 26, "F 2p": 13, "Sb 5p": 10, "the rest": 1}, "shares_of_the_lowest_empty_state_percent": {"O 2p": 45, "N 2p": 34, "Sb 5p": 12, "F 2p": 2, "the rest": 7}}, "ground_state": {"method": "r²SCAN", "program": "our DFT code", "energy_above_hull_meV_per_atom": 87, "magnetic_order": "none"}, "notes_on_the_results": {"notes": ["The highest energy at which Cs 5p holds most of the states is −5.59 eV, and the next band begins 0.85 eV above that."]}, "run_times": {"this_property": ["Our DFT code, r²SCAN single point with density of states (46 atoms, 48 k-points, 384-point k-mesh for the density of states): 3.3 min on 16 vCPUs (AMD EPYC)."]}}